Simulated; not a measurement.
{"formula": "CuInS2", "space_group": "P-4m2", "property": "point defect", "of": {"defect": "V on Cu's site"}, "method": {"name": "DD-RSH-CAM supercell at one k-point, with the atoms relaxed from where r²SCAN left them after a search in PBEsol, and corrected for its size, with r²SCAN's changes of energy in a larger supercell of 96 atoms", "program": "VASP 6.6.1, with our DFT code for the band gap and the permittivities, and pydefect 0.10.1 for the correction", "known_error": "Only four levels of V to Ni in semiconductors were checked, which were 0.5 eV from measured ones on average and up to 1.2; those tests had no larger supercell and no relaxation in the hybrid."}, "notes": ["Charges from +4 to 0 were calculated, in a supercell of 48 atoms whose images lie 10.4 Å apart. There, at one mean-value k-point, away from Γ, VASP relaxed 28 defect structures with PBEsol, and then, with r²SCAN, the best at each charge that the defect held. A relaxation stops, often at its first step in the second functional, once it is predicted to gain under 4 meV more in the first or 8 meV in the second, and that gain is counted. One that runs out of steps may have up to 50 meV left. The size correction (after Kumagai and Oba) uses a static permittivity of 11.7 to 12.3 by axis. Across a direct gap of only 0.32 eV that permittivity may be too large, and so the correction too small.", "Where V has a partly filled d or f shell, its levels are less sure, since its starting structures and spins come from semilocal functionals, and a hybrid too can misplace such a shell.", "Only the nearest neighbours are listed, so longer bonds may be left out.", "The remaining notes are on the crystal's structure and ground state.", "r²SCAN puts Cu's and Ag's filled d levels too high, so such a compound's gap is typically 0.6 to 1.1 eV too narrow, and can close."], "caution": "Some of these results are doubtful; see the notes after them.", "structure": {"cell": {"a": 3.932, "c": 5.49}, "sites": [["Cu", "1a", 0, 0, 0], ["In", "1c", 0.5, 0.5, 0.5], ["S", "2g", 0, 0.5, 0.2222]], "relaxed_in": "r²SCAN", "starting_structure": "a calculated one from the Open Quantum Materials Database"}, "values": {"host_band_gap_eV": 1.68, "stable_charges": null, "transition_levels": [{"charges": "+1/0", "above_valence_band_eV": null, "below_conduction_band_eV": null}]}, "ground_state": {"method": "r²SCAN", "program": "our DFT code", "energy_above_hull_meV_per_atom": 0, "magnetic_order": "none"}, "notes_on_the_results": {"notes": ["VASP then relaxed the perfect cell and six of the defect's structures in DD-RSH-CAM, on the same lattice. The perfect cell's atoms moved by up to 0.08 Å, which gained 0.32 eV, and the defect's structures were given the same moves beforehand. The valence-band top is the perfect cell's highest level, moved by r²SCAN's step from its k-point to the true top. The gap of 1.68 eV is DD-RSH-CAM's by our DFT code on r²SCAN's structure, plus the 0.11 eV by which relaxing widened it at the cell's k-point. DD-RSH-CAM's share of exact exchange falls from 100% at short range to 11% at long range, which is the inverse of the crystal's electronic permittivity, and is half way between at 0.4 Å. In our tests DD-RSH-CAM gives Cu₂O its measured gap, but makes those of CuCl, CuBr and CuI 0.5 to 0.8 eV too wide.", "A charge of +4 isn't counted, since its last carriers are probably the band's own, which only so small a cell holds near the defect.", "With r²SCAN, VASP also relaxed the states that are stable or nearly so in a larger supercell, of 96 atoms whose images lie 13.5 Å apart, and corrected them likewise. That changed their energies by +0.05 eV at +2 and +0.04 eV at +1. DD-RSH-CAM wasn't run in that cell, and its energies at those charges are given the same changes.", "As the Fermi level rises through the gap, the defect's charge seems to go from +4 to +1, then 0. (+4/+1) isn't settled: at a charge of +3, a further electron may well be held like the one before it, but this method can't show by how much. Whatever that state's energy, the charges +4 and +2 cross 1.40 eV above the valence-band top and 0.28 eV below the conduction-band bottom. The charge of +1 may not be stable at all, since the state at a charge of +3 may lie lower. (+1/0) isn't settled: at a charge of 0, a further electron may well be held like the one before it, but this method can't show by how much. It isn't known whether the defect can turn negative.", "Counting from the valence-band top, the study from r²SCAN's energies, in HSE06's gap of 1.1 eV, has (+2/+1) at 0.60 eV; (+1/0) not settled. That puts (+2/+1) 0.52 eV below HSE06's conduction-band bottom.", "At a charge of +4, with four unpaired electrons and 92% of the atoms' spin on one V and two Cu, it has 4 S at 2.34 Å, where Cu had 4 S at 2.34 Å. At a charge of +1, with three unpaired electrons and 96% of the atoms' spin on one V, it has 4 S at 2.45 Å, where Cu had 4 S at 2.34 Å.", "In DD-RSH-CAM some of the charge is in a band at a charge of 0, so that state is left out.", "The defect's own relaxation in DD-RSH-CAM gained 0.23 eV at +4, 0.06 eV at +2 and 0.09 eV at +1.", "These further numbers aren't settled. A state at a charge of 0 isn't counted, since some of the charge is in a band. If it is counted, then by DD-RSH-CAM's own states, at +4, +2, +1 and 0, (+4/+1) lies 0.70 eV below the conduction-band bottom, and (+1/0) lies 0.59 eV inside the conduction band. The energy of so spread an electron depends on the cell. At its one k-point, the perfect crystal's lowest empty level lies 1.04 eV above the conduction-band bottom, and the electron gains up to 0.20 eV by exchange with itself.", "Another form of this crystal is 1 meV per atom lower, so this one may be unstable to a distortion that this supercell can't hold."]}, "run_times": {"this_property": ["Our DFT code, r²SCAN DFPT permittivity and Born charges with their ground state (4 atoms, 490 k-points, 5,415-point k-mesh for the density and further k-points of its own for the field's response): 59 s on 4 vCPUs (AMD EPYC).", "Our DFT code, RPA@r²SCAN dielectric matrix at one q-point with its ground state (4 atoms, 4 k-points, 762 empty bands, 150 eV screening cutoff): 6 s on 4 vCPUs (AMD EPYC).", "Our DFT code, DD-RSH-CAM single point (4 atoms, 245 k-points): 38 s on 16 vCPUs (AMD EPYC).", "Our DFT code, DD-RSH-CAM's screened stand-in single point with band energies (4 atoms, 245 k-points, bands at 4 k-points): 56 s on 16 vCPUs (AMD EPYC).", "Our DFT code, r²SCAN single point (4 atoms, 96 k-points): 11 s on 4 vCPUs (AMD EPYC 7R43).", "Our DFT code, HSE06 single point with band energies (4 atoms, 245 k-points, bands at 4 k-points): 37 s on 16 vCPUs (AMD EPYC).", "Our DFT code, r²SCAN single point with band energies (4 atoms, 216 k-points, bands at 4 k-points): 7 s on 4 vCPUs (AMD EPYC).", "Our DFT code, r²SCAN DFPT Γ-point phonons, permittivity and Born charges with their ground state (4 atoms, 490 k-points, 5,415-point k-mesh for the density and further k-points of its own for the field's response): 2.0 min on 4 vCPUs (Intel Xeon Platinum 8488C).", "pydefect, finite-size charge corrections, 31 runs: 2 to 4 s each on 4 vCPUs, summing to 75 s.", "Its runs, timed or not, include those on the perfect crystal, and the semilocal search for the defect's structures."]}}